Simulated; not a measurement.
{"formula": "MgAu6Ge", "space_group": "P4/mmm", "property": "electric field gradients and quadrupole couplings", "method": {"name": "r²SCAN", "program": "dft", "known_error": "These runs use's own PAW data, which differ from the ground state's."}, "notes": ["The gradients are for atoms at rest. Vzz is the tensor's principal value of largest size. A coupling is the size of eQVzz/h, for the isotope's tabulated quadrupole moment Q (Stone, IAEA, INDC(NDS)-0833, 2021). A site's number counts its element's sites in the structure's order.", "Spin–orbit coupling is left out, which can move the gradients at and beside Au. In our tests it moved some heavy elements' by next to nothing, and Bi's in Bi₂Se₃ by over half."], "caution": "Some of these results are doubtful; see the notes after them.", "structure": {"cell": {"a": 4.109, "c": 8.327}, "sites": [["Mg", "1a", 0, 0, 0], ["Au", "1c", 0.5, 0.5, 0], ["Au", "1d", 0.5, 0.5, 0.5], ["Au", "4i", 0, 0.5, 0.2448], ["Ge", "1b", 0, 0, 0.5]], "relaxed_in": "r²SCAN", "starting_structure": "a calculated one from the Alexandria database"}, "values": {"sites": {"Mg": {"Vzz_1e21_V_per_m2": -0.04}, "Au1": {"Vzz_1e21_V_per_m2": -9.3, "asymmetry": 0.0, "Vzz_axis": "along c", "isotope": "197Au", "quadrupole_coupling_size_MHz": 123, "highest_NQR_line_MHz": 61.5}, "Au2": {"Vzz_1e21_V_per_m2": -8.55, "asymmetry": 0.0, "Vzz_axis": "along c", "isotope": "197Au", "quadrupole_coupling_size_MHz": 113, "highest_NQR_line_MHz": 56.5}, "Au3": {"Vzz_1e21_V_per_m2": -9.67, "asymmetry": 0.03, "Vzz_axis": "at right angles to c", "isotope": "197Au", "quadrupole_coupling_size_MHz": 128, "highest_NQR_line_MHz": 63.9}, "Ge": {"Vzz_1e21_V_per_m2": 1.73, "asymmetry": 0.0, "isotope": "73Ge", "quadrupole_coupling_size_MHz": 8.22, "highest_NQR_line_MHz": 1.37}}}, "ground_state": {"method": "r²SCAN", "program": "dft", "energy_above_hull_meV_per_atom": 102, "magnetic_order": "none"}, "notes_on_the_results": {"notes": ["By Löwdin's projections in the DFT code, Au1's d orbitals hold 9.79 electrons, and dxy + dx²−y² − (dxz + dyz)/2 − dz² is +0.02, with z along the axis of Vzz; Au2's d orbitals hold 9.71 electrons, and dxy + dx²−y² − (dxz + dyz)/2 − dz² is −0.04, with z along the axis of Vzz; Au3's d orbitals hold 9.76 electrons, and dxy + dx²−y² − (dxz + dyz)/2 − dz² is −0.01, with z along the axis of Vzz. These counts move charge from anions to cations, so they compare only between sites with like neighbours, and to about 0.03 electron. A positive imbalance makes Vzz more positive, but uneven p orbitals, which aren't counted, often outweigh it.", "The gradient at Au1, Au2 and Au3 is less sure than the known error says. Those of linear gold(I) were 11 to 38% too small, and those of square-planar gold(III) up to 1.9 mm/s off, most of all where the measured one is near zero.", "At Mg and Ge, a coarser mesh of k-points may change the gradient by up to a quarter, or by 0.04 × 10²¹ V/m² where it is small.", "At Mg the asymmetry comes out as 0.00, and 25Mg's coupling and highest NQR line as 0.185 and 0.055 MHz. Only Vzz is given as a value, and it shows only that the gradient is near zero, since in a metal so small a one may be mostly the k-mesh's noise."]}, "run_times": {"this_property": ["r²SCAN single point with electric field gradients (8 atoms, 2,744 k-points): 97 s on 4 vCPUs (Intel Xeon).", "r²SCAN single point with electric field gradients on a coarser k-mesh as a check (8 atoms, 1,280 k-points): 39 s on 4 vCPUs (Intel Xeon).", "r²SCAN single point (8 atoms, 576 k-points): 22 s on 4 vCPUs (Intel Xeon).", "Together these used 11 vCPU-minutes."]}}